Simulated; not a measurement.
{"formula": "Sr2Pd", "space_group": "Pnma", "property": "relaxed structure and formation energy", "method": {"name": "r²SCAN", "program": "dft", "known_error": "On alloys and other crystals with few anions or none in our tests, it missed measured formation enthalpies by 0.05 eV per atom and volumes by 1.5% on average."}, "notes": ["A learned potential took the relaxation's first steps, and DFT finished it. No distortion of lower symmetry was looked for, except any that an order of spins or orbitals brings, so the crystal may be unstable against one.", "The hull is built from a list of measured and predicted phases of these elements, in the same method. Most of those were relaxed by a learned potential and then loosely by DFT, which in a few left the potential's cell as it was.", "In our tests the cohesive energies of 22 transition metals missed by 0.4 eV per atom on average, and a compound carries its elements' errors in proportion.", "The states at the Fermi level are averaged over about 0.1 eV.", "A label such as Sr1 counts that element's sites, in the structure's order."], "structure": {"cell": {"a": 8.353, "b": 4.784, "c": 9.822}, "sites": [["Sr", "4c", 0.0189, 0.25, 0.1673], ["Sr", "4c", 0.1487, 0.25, 0.5689], ["Pd", "4c", 0.2606, 0.25, 0.8811]], "relaxed_in": "r²SCAN", "before_relaxation": {"source": "a calculated one from the Materials Project", "space_group": "Pnma", "cell": {"a": 8.323, "b": 4.955, "c": 9.82}, "sites": [["Sr", "4c", 0.0211, 0.25, 0.163], ["Sr", "4c", 0.144, 0.25, 0.5736], ["Pd", "4c", 0.2534, 0.25, 0.8896]]}}, "values": {"formation_energy_eV_per_atom": -0.411, "energy_above_hull_meV_per_atom": 51, "cohesive_energy_eV_per_atom": 2.97, "band_gap_eV": 0.0, "states_at_fermi_level_per_eV_per_atom": 0.38, "unenhanced_sommerfeld_coefficient_mJ_per_K2_per_mol_of_atoms": 0.89, "density_g_per_cm3": 4.77, "volume_Å3_per_atom": 32.71, "magnetic_order": "none", "dimensions_of_bonding": 3, "is_polar": false, "nearest_neighbours_Å": {"Sr–Pd": 3.11}, "neighbours": {"Sr1": "5 Pd (2 at 3.38, 1 at 3.46 and 2 at 3.68 Å) and 8 Sr at 3.79 to 4.09 Å", "Sr2": "4 Pd (2 at 3.11, 1 at 3.21 and 1 at 3.28 Å) and 8 Sr at 3.70 to 4.09 Å [distorted cuboctahedron]", "Pd": "9 Sr at 3.11 to 3.68 Å"}, "lowest_mixture_of_other_formulas": [{"formula": "Sr7Pd3", "space_group": "Pnma", "share_of_atoms": 0.667, "formation_energy_eV_per_atom": -0.425, "structure_is_by_analogy": true}, {"formula": "Sr3Pd2", "space_group": "R-3", "share_of_atoms": 0.333, "formation_energy_eV_per_atom": -0.538, "structure_is_by_analogy": true}], "energy_above_that_mixture_meV_per_atom": 51}, "notes_on_the_results": {"notes": ["The formation energy is relative to fcc Sr (ferromagnetic in r²SCAN, unlike the real metal; the moments lower it by about 8 meV per atom) and fcc Pd (ferromagnetic in r²SCAN, unlike the real metal; the moments lower it by about 10 meV per atom).", "Another structure of this formula, one from Alexandria in space group C2/m, lies 39 meV per atom below the crystal. That structure has a formation energy of −0.451 eV per atom and 36.2 Å³ per atom, and is listed with 6 atoms in its primitive cell. On its own mesh of k-points, that structure's gap is zero in r²SCAN.", "No lower state came from starting with parallel spins."]}, "run_times": {"relaxation_and_ground_state": ["r²SCAN single point, 4 runs (12 atoms): from 12 s (90 k-points, light settings) to 71 s (90 k-points, spin-polarised, light settings) on 4 vCPUs (AMD EPYC), summing to 2.8 min.", "r²SCAN single point (12 atoms, 240 k-points): 11 s on 16 vCPUs (AMD EPYC).", "r²SCAN relaxation (12 atoms, 108 k-points, 7 steps): 34 s on 16 vCPUs (AMD EPYC).", "r²SCAN single point with band energies (12 atoms, 108 k-points, bands at 135 k-points): 26 s on 16 vCPUs (AMD EPYC).", "Together these used 30 vCPU-minutes."]}}